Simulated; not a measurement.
{"formula": "LaNi2Zn10", "space_group": "Fmmm", "property": "plasma frequency and Fermi velocity", "method": {"name": "r²SCAN", "program": "The DFT code and BoltzTraP2 26.3.1", "known_error": "In our tests on 28 metals, its plasma frequencies missed the measured ones by 13% in the median and were mostly too high, most of all in the magnets Fe and FeSn, at 1.7 and 2.6 times the measured."}, "notes": ["BoltzTraP2 interpolated the bands from 3496 irreducible k-points. The sums over the Fermi surface are at 300 K, without spin–orbit coupling. The plasma frequency is Drude's, unscreened. All electrons are taken to have one mean free path λ, which isn't calculated. Correlations that make electrons heavier are left out."], "values": {"plasma_frequency_eV": 4.26, "rms_fermi_velocity_1e5_m_per_s": 5.05, "resistivity_times_mean_free_path_1e-16_ohm_m2": 14.9, "lowest_plasma_frequency_eV": 4.18, "highest_plasma_frequency_eV": 4.34, "resistivity_times_mean_free_path_along_best_axis_1e-16_ohm_m2": 14.3, "resistivity_times_mean_free_path_along_worst_axis_1e-16_ohm_m2": 16.0}, "structure": {"cell": {"a": 4.97, "b": 12.435, "c": 12.675}, "sites": [["La", "4a", 0, 0, 0], ["Ni", "8d", 0.25, 0, 0.25], ["Zn", "8e", 0.25, 0.25, 0], ["Zn", "16m", 0, 0.1093, 0.381], ["Zn", "16m", 0, 0.1684, 0.1823]], "relaxed_in": "r²SCAN", "starting_structure": "a calculated one from the Alexandria database"}, "ground_state": {"method": "r²SCAN", "program": "dft", "energy_above_hull_meV_per_atom": 69, "magnetic_order": "none"}, "notes_on_the_results": {"notes": ["The plasma frequency is 4.34 eV along a, 4.26 along c and 4.18 along b, with a root mean square of 4.26. On their own k-mesh, these sums have 0.41 states per eV and atom at the Fermi level.", "The resistivity times λ is 14.3 × 10⁻¹⁶ Ω m² along c, 14.6 along b and 16.0 along a, with a harmonic mean of 14.9."]}, "run_times": {"this_property": ["r²SCAN single point with band energies, 10 runs (13 atoms, 256 k-points): from 19 s (bands at 200 k-points) to 70 s (bands at 1,748 k-points) on 16 vCPUs, summing to 5.9 min.", "BoltzTraP2, band interpolation and Boltzmann transport, 4 runs (13 atoms): from 4 s (6 bands, 82 irreducible k-points) to 14 s (7 bands, 1,323 irreducible k-points) on 4 vCPUs (AMD EPYC), summing to 30 s.", "BoltzTraP2, band interpolation and Boltzmann transport (13 atoms, 7 bands, 3,496 irreducible k-points): 42 s on 32 vCPUs (AMD EPYC).", "Together these used 2.0 vCPU-hours."]}}